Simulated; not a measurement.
{"formula": "HfSbS", "space_group": "C2/m", "property": "band gap", "method": {"name": "HSE06, without phonons or spin–orbit coupling, but for the values that name the coupling", "program": "dft", "known_error": "In our tests HSE06 closed several narrow gaps, of up to 0.3 eV, and an optical one of 0.75 eV. A zero can also be false where the real crystal has a lower symmetry."}, "notes": ["The calculation keeps the crystal's symmetry, so it could miss a gap that needs orbitals or charges to order, or atoms to pair."], "structure": {"cell": {"a": 13.638, "b": 3.58, "c": 6.084, "beta": 107.87}, "sites": [["Hf", "4i", 0.1462, 0, 0.0741], ["Sb", "4i", 0.4926, 0, 0.7426], ["S", "4i", 0.2224, 0, 0.7435]], "relaxed_in": "r²SCAN", "starting_structure": "a calculated one from the Alexandria database"}, "values": {"band_gap_eV": 0.0, "band_gap_with_spin_orbit_eV": 0.0}, "ground_state": {"method": "r²SCAN", "program": "dft", "energy_above_hull_meV_per_atom": 80, "band_gap_eV": 0.0, "band_gap_with_spin_orbit_eV": 0.0, "magnetic_order": "none"}, "notes_on_the_results": {"notes": ["When HSE06 is made self-consistent with spin–orbit coupling, there is still no gap."]}, "run_times": {"this_property": ["HSE06 single point with band energies (6 atoms, 135 k-points, bands at 11 k-points): 25 s on 16 vCPUs (Intel Xeon).", "r²SCAN+SOC single point with band energies (6 atoms, 200 k-points, with a search for the band edges over many further k-points): 34 s on 16 vCPUs (Intel Xeon).", "HSE06+SOC single point with band energies (6 atoms, 135 k-points, bands at 3 k-points): 2.4 min on 16 vCPUs (AMD EPYC).", "Together these used 54 vCPU-minutes."]}}